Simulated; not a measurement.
{"formula": "K2Hg(SO4)2", "space_group": "R-3m", "property": "band gap", "method": {"name": "HSE06, without phonons or spin–orbit coupling, but for the values that name the coupling", "program": "dft", "known_error": "In our tests on 150 semiconductors to which it gave 1 to 4 eV, HSE06 missed the measured gap by 0.3 eV on average, and was up to about 1 eV too narrow in ionic ones."}, "notes": ["The change that spin–orbit coupling makes to the gap is from HSE06 made self-consistent with it.", "In our tests on 16 gaps under 4 eV, HSE06 with the coupling was 0.2 eV narrower than measured on average, and it can be 1 eV narrower in an ionic crystal."], "values": {"band_gap_eV": 3.31, "gap_type": "direct", "valence_top_at": "Γ", "conduction_bottom_at": "Γ", "least_direct_gap_eV": 3.31, "band_gap_with_spin_orbit_eV": 3.26, "least_direct_gap_with_spin_orbit_eV": 3.26}, "structure": {"cell": {"a": 5.417, "c": 20.261}, "sites": [["K", "6c", 0, 0, 0.1981], ["Hg", "3a", 0, 0, 0], ["S", "6c", 0, 0, 0.3947], ["O", "6c", 0, 0, 0.3231], ["O", "18h", 0.1496, 0.8504, 0.5794]], "relaxed_in": "r²SCAN", "starting_structure": "a calculated one, made by putting other elements into a structure from the Materials Project or the Crystallography Open Database and relaxing it with the learned potential PET-OMat"}, "ground_state": {"method": "r²SCAN", "program": "dft", "energy_above_hull_meV_per_atom": 0, "band_gap_eV": 2.11, "band_gap_with_spin_orbit_eV": 2.07, "magnetic_order": "none"}, "run_times": {"this_property": ["HSE06 single point with band energies (13 atoms, 108 k-points, bands at 2 k-points): 31 s on 16 vCPUs (Intel Xeon).", "HSE06 single point (13 atoms, 25 k-points): 9 s on 16 vCPUs (Intel Xeon).", "HSE06+SOC single point (13 atoms, 25 k-points): 39 s on 16 vCPUs (Intel Xeon).", "Together these used 21 vCPU-minutes."]}}